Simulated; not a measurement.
{"formula": "Sc3Ru3GeSi2", "space_group": "P-62m", "property": "plasma frequency and Fermi velocity", "method": {"name": "r²SCAN", "program": "The DFT code and BoltzTraP2 26.3.1", "known_error": "In our tests on 28 metals, its plasma frequencies missed the measured ones by 13% in the median and were mostly too high, most of all in the magnets Fe and FeSn, at 1.7 and 2.6 times the measured."}, "notes": ["BoltzTraP2 interpolated the bands from 336 irreducible k-points. The sums over the Fermi surface are at 300 K, without spin–orbit coupling. The plasma frequency is Drude's, unscreened. All electrons are taken to have one mean free path λ, which isn't calculated. Correlations that make electrons heavier are left out."], "caution": "Some of these results are doubtful; see the notes after them.", "structure": {"cell": {"a": 6.888, "c": 3.443}, "sites": [["Sc", "3f", 0.404, 0, 0], ["Ru", "3g", 0.7425, 0, 0.5], ["Ge", "1a", 0, 0, 0], ["Si", "2d", "1/3", "2/3", 0.5]], "relaxed_in": "r²SCAN", "starting_structure": "a calculated one from the Open Quantum Materials Database"}, "values": {"plasma_frequency_eV": 2.68, "rms_fermi_velocity_1e5_m_per_s": 3.65, "resistivity_times_mean_free_path_1e-16_ohm_m2": 28.2, "lowest_plasma_frequency_eV": 0.87, "highest_plasma_frequency_eV": 4.47, "resistivity_times_mean_free_path_along_best_axis_1e-16_ohm_m2": 10.1, "resistivity_times_mean_free_path_along_worst_axis_1e-16_ohm_m2": 256}, "ground_state": {"method": "r²SCAN", "program": "dft", "energy_above_hull_meV_per_atom": 97, "magnetic_order": "none"}, "notes_on_the_results": {"notes": ["The plasma frequency is 0.87 eV in the ab plane and 4.47 along c, with a root mean square of 2.68. On their own k-mesh, these sums have 0.32 states per eV and atom at the Fermi level.", "The resistivity times λ is 256 × 10⁻¹⁶ Ω m² in the ab plane and 10.1 along c, with a harmonic mean of 28.2.", "Its free electrons move almost only along one direction. Such a metal often opens a gap by a Peierls distortion, which needs a larger cell or less symmetry than the relaxation allows."]}, "run_times": {"this_property": ["r²SCAN single point with band energies, 2 runs (9 atoms, 432 k-points): 24 s (bands at 64 k-points) and 71 s (bands at 140 k-points) on 4 vCPUs (Intel Xeon).", "r²SCAN single point with band energies, 3 runs (9 atoms, 432 k-points): from 12 s to 25 s (both of those: bands at 320 k-points) on 16 vCPUs, summing to 60 s.", "BoltzTraP2, band interpolation and Boltzmann transport, 3 runs (9 atoms, 6 bands): from 4 s (64 irreducible k-points) to 5 s (336 irreducible k-points) on 4 vCPUs (AMD EPYC), summing to 13 s.", "Together these used 23 vCPU-minutes."]}}